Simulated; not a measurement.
{"formula": "Rb4Ca3F10", "space_group": "I4/mmm", "property": "refractive index and optical absorption", "method": {"name": "r²SCAN by independent particles, moved to HSE06's gap, without excitons, local fields, phonons or spin–orbit coupling", "program": "dft", "known_error": "In our tests on 54 crystals with direct gaps over 1.2 eV, it missed the refractive index measured below the gap by 3% on average, while Abbe numbers were about a quarter too high, and absorption near the edge was often only half the measured."}, "notes": ["The onsets rest on HSE06's gap, which is too narrow in such halides, and leave out excitons, which lower a real edge and so take back part of that error. In our tests on five, that gap lay from 1.5 eV under the measured edge of absorption to 0.3 above it.", "The remaining notes are on the crystal's structure and ground state.", "The gap of a halide in r²SCAN is typically 25 to 35% too narrow, by our tests."], "structure": {"cell": {"a": 4.441, "c": 31.756}, "sites": [["Rb", "4e", 0, 0, 0.2961], ["Rb", "4e", 0, 0, 0.4306], ["Ca", "2a", 0, 0, 0], ["Ca", "4e", 0, 0, 0.1406], ["F", "4c", 0, 0.5, 0], ["F", "4e", 0, 0, 0.0701], ["F", "4e", 0, 0, 0.2106], ["F", "8g", 0, 0.5, 0.1394]], "relaxed_in": "r²SCAN", "starting_structure": "a calculated one from the Alexandria database"}, "values": {"refractive_index_at_long_wavelengths": 1.43, "electronic_permittivity": 2.05, "refractive_index_at_589_nm": 1.44, "birefringence_at_long_wavelengths": 0.002, "birefringence_at_589_nm": 0.002, "abbe_number": 99, "onset_of_direct_absorption_at_1_per_μm_eV": 8.35, "onset_above_band_gap_eV": 0.09, "onset_of_direct_absorption_at_10_per_μm_eV": 9.58, "direct_absorption_at_589_nm_per_μm": 0, "efficiency_of_an_ideal_solar_cell_0.5_μm_thick_by_direct_absorption_percent": 0.0}, "ground_state": {"method": "r²SCAN", "program": "dft", "energy_above_hull_meV_per_atom": 3, "magnetic_order": "none"}, "notes_on_the_results": {"notes": ["Every transition is moved up by 1.26 eV, which makes the least direct gap 8.33 eV, as in HSE06. The band gap in HSE06 is 8.26 eV, and without phonons nothing is absorbed between the two.", "The transition across r²SCAN's least direct gap, at Γ, is allowed: its Kane energy 2|p|²/m is 3.29 eV, as a mean over polarisations. That is summed over the 5 transitions within about 0.03 eV of the lowest.", "The polarisations' onsets lie close together: their spread, from where one reaches 1 per μm to where all do, is 0.03 eV.", "Up to 15 eV, the mean ε₂, smoothed by 0.1 eV, has peaks of 3.3 at 11.9 eV and 1.6 at 14.3 eV."]}, "run_times": {"this_property": ["HSE06 single point with band energies (17 atoms, 25 k-points, bands at 4 k-points): 10 s on 16 vCPUs (AMD EPYC).", "r²SCAN single point with independent-particle optics (17 atoms, 49 k-points, 155 bands, k·p interpolation between the k-points): 73 s on 4 vCPUs (Intel Xeon).", "r²SCAN single point with independent-particle optics (17 atoms, 49 k-points, 1 k-point for the optics, 60 empty bands): 25 s on 4 vCPUs (Intel Xeon).", "Together these used 9.2 vCPU-minutes."]}}